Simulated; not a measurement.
{"formula": "NaLi3GeO4", "space_group": "I4_1/a", "property": "effective masses", "method": {"name": "r²SCAN without spin–orbit coupling or phonons, as the bare bands' conductivity masses, averaged over each edge's carriers at 300 K", "program": "The DFT code and BoltzTraP2 26.3.1", "known_error": "We have no test on bands as narrow as its holes', whose masses depend strongly on the functional, and whose real carriers often hop as small polarons, while in our tests the electrons' masses of 12 semiconductors were 8% off HSE06's."}, "notes": ["A carrier's mass is the harmonic mean over directions.", "The distance to the next band is the least at one k-point, among the states within 0.1 eV of the edge.", "Coordinates of k are in the reciprocal axes of the conventional cell.", "The remaining notes are on the crystal's structure and ground state.", "The gap in r²SCAN is typically 20 to 30% too narrow, by our tests."], "caution": "Some of these results are doubtful; see the notes after them.", "values": {"electron_mass_mₑ": 0.52, "electron_masses_by_direction_mₑ": {"in the ab plane": 0.51, "along c": 0.53}, "electron_density_of_states_mass_mₑ": 0.51, "effective_density_of_conduction_states_at_300_K_per_cm3": 9.2e+18, "conduction_bottom_at": "Γ", "distance_to_the_next_conduction_band_eV": 1.75, "hole_mass_mₑ": 11, "hole_masses_by_direction_mₑ": {"in the ab plane": 8.3, "along c": 22}, "hole_density_of_states_mass_mₑ": 9.6, "effective_density_of_valence_states_at_300_K_per_cm3": 7.5e+20, "valence_top_at": "near k = (0, 0, 0.5)", "distance_to_the_next_valence_band_eV": 0.0}, "structure": {"origin_choice": 2, "cell": {"a": 11.02, "c": 12.715}, "sites": [["Na", "16f", 0.227, 0.011, 0.408], ["Li", "16f", 0.0089, 0.1053, 0.3186], ["Li", "16f", 0.0219, 0.0933, 0.0563], ["Li", "16f", 0.0285, 0.0873, 0.5635], ["Ge", "16f", 0.0333, 0.0743, 0.8072], ["O", "16f", 0.0529, 0.4022, 0.9215], ["O", "16f", 0.0608, 0.421, 0.6955], ["O", "16f", 0.082, 0.4218, 0.1842], ["O", "16f", 0.0861, 0.4147, 0.4483]], "relaxed_in": "r²SCAN", "starting_structure": "a measured one from the Crystallography Open Database"}, "ground_state": {"method": "r²SCAN", "program": "dft", "energy_above_hull_meV_per_atom": 0, "magnetic_order": "none"}, "notes_on_the_results": {"notes": ["A check of the slopes at some points suggests that the interpolation makes the holes about 13% too heavy."]}, "run_times": {"this_property": ["r²SCAN single point with band energies, 7 runs (72 atoms, 16 k-points): from 11 s (bands at 1 k-point) to 3.1 min (bands at 320 k-points) on 16 vCPUs (AMD EPYC), summing to 9.0 min.", "BoltzTraP2, band interpolation and Boltzmann transport (72 atoms, 22 bands, 187 irreducible k-points): 9 s on 4 vCPUs (AMD EPYC).", "Together these used 2.4 vCPU-hours."]}}